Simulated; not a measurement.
{"formula": "Au3ScO6", "space_group": "P-1", "property": "point defect", "of": {"defect": "Sc vacancy"}, "method": {"name": "HSE06 supercell at one k-point, with the atoms held where r²SCAN left them after a search in PBEsol, and corrected for its size", "program": "VASP 6.6.1, with our DFT code for the band gap and the permittivities, and pydefect 0.10.1 for the correction"}, "notes": ["Charges from +3 to −3 were calculated, in a supercell of 60 atoms whose images lie 9.6 Å apart. There, at one mean-value k-point, away from Γ, VASP relaxed 55 defect structures with PBEsol, and then, with r²SCAN, the best at each charge that the defect held. A relaxation stops, often at its first step in the second functional, once it is predicted to gain under 4 meV more in the first or 8 meV in the second, and that gain is counted. One that runs out of steps may have up to 50 meV left. The size correction (after Kumagai and Oba) uses a static permittivity of 9.4 to 12.9 by axis.", "Each charge's spin was chosen at a k-point that splits degenerate levels, and in PBEsol unless another came close there, so a higher one may be the true one.", "The remaining notes are on the crystal's structure and ground state.", "In our tests on compounds of Rh, Ir, Pd, Pt or Au with oxygen or a halogen, the gap in r²SCAN was typically 30 to 50% narrower than HSE06's, which may itself be too wide."], "caution": "Some of these results are doubtful; see the notes after them.", "structure": {"cell": {"a": 4.367, "b": 5.727, "c": 5.832, "alpha": 67.9, "beta": 87.1, "gamma": 90.82}, "sites": [["Au", "1a", 0, 0, 0], ["Au", "1e", 0.5, 0.5, 0], ["Au", "1f", 0.5, 0, 0.5], ["Sc", "1g", 0, 0.5, 0.5], ["O", "2i", 0.1793, 0.1435, 0.6517], ["O", "2i", 0.2393, 0.6884, 0.154], ["O", "2i", 0.3172, 0.6549, 0.6745]], "relaxed_in": "r²SCAN", "starting_structure": "a guess, made by putting other elements into another crystal's structure, and relaxing or resizing it with learned potentials"}, "values": {"host_band_gap_eV": 2.54, "stable_charges": [1, 0, -1, -2, -3], "further_charges_may_be_stable": true, "transition_levels": [{"charges": "+1/0", "above_valence_band_eV": null, "below_conduction_band_eV": null}, {"charges": "0/-1", "above_valence_band_eV": null, "below_conduction_band_eV": null}, {"charges": "-1/-2", "above_valence_band_eV": 1.25, "below_conduction_band_eV": 1.29}, {"charges": "-2/-3", "above_valence_band_eV": 1.42, "below_conduction_band_eV": 1.11}]}, "ground_state": {"method": "r²SCAN", "program": "our DFT code", "energy_above_hull_meV_per_atom": 0, "magnetic_order": "none"}, "notes_on_the_results": {"notes": ["VASP then ran HSE06 on seven of the defect's structures and on the perfect cell, with the atoms held. Those are the states that were stable in r²SCAN or might become so, and the hybrid hasn't tested any other charge. The valence-band top is the perfect cell's highest level, moved by r²SCAN's step from its k-point to the true top, and the gap of 2.5 eV is HSE06's by our DFT code. These values leave out spin–orbit coupling, which narrows the ground state's gap by 0.02 eV.", "A charge of +2 isn't counted, since its last carriers may belong to the host, and stay near the defect only in so small a cell. But it may be a real state of the defect.", "The study in r²SCAN doesn't give +1 as a stable charge. In the hybrid, our test of the orbitals doesn't show the last carriers there to be the band's own. They may still lie largely on the host's atoms, so that charge is less sure.", "A hybrid can put a charge's structures and spins in another order than r²SCAN does, and tends to favour bonds between anions. So any other one that r²SCAN had relaxed was to be repeated too, if by r²SCAN's differences of energy it would come within 0.2 eV of being stable in HSE06, within 0.5 eV at a charge that HSE06 hadn't yet run, or within 0.8 eV where it has more such bonds than r²SCAN's choice. That added two runs, at a charge of +1 and 0, but none of them changes the stable states.", "As the Fermi level rises through the gap, the defect's charge seems to go from +2 to +1, then 0, then −1, then −2, then −3. (−1/−2) lies 1.25 eV above the valence-band top and 1.29 eV below the conduction-band bottom. (−2/−3) lies 1.42 eV above the valence-band top and 1.11 eV below the conduction-band bottom.", "At a charge of −3, its 6 nearest O (at first 2.08 to 2.13 Å away) move by up to 0.2 Å outwards and 0.1 Å inwards. At a charge of −2, with one unpaired electron and 72% of the atoms' spin on one O, its 6 nearest O (at first 2.08 to 2.13 Å away) move by up to 0.2 Å outwards and 0.1 Å inwards. At a charge of −1, with two unpaired electrons and 72% of the atoms' spin on two O, its 6 nearest O (at first 2.08 to 2.13 Å away) move by under 0.05 Å on average. At a charge of 0, with three unpaired electrons and 69% of the atoms' spin on three O, its 6 nearest O (at first 2.08 to 2.13 Å away) move by under 0.05 Å on average. At a charge of +1, with four unpaired electrons and 70% of the atoms' spin on four O, its 6 nearest O (at first 2.08 to 2.13 Å away) move by under 0.05 Å on average.", "At a charge of 0, HSE06 leaves a force of 1.1 eV/Å, net of any in the perfect cell, on an atom, so that state might gain up to some tenths of an eV by relaxing.", "At a charge of −1 or above, the vacancy's holes can bond the anions around it in many ways. So further starting structures brought those anions together, or moved one towards the empty site. The most promising new structures, if any, were also relaxed in r²SCAN, and count where it finds them clearly lower. A still lower one isn't ruled out. That near the valence-band top, and at so high a charge, (+2/+1) may not lie in the gap at all, given the error of the correction for the cell's size.", "The study in r²SCAN has these doubts, which the hybrid hasn't tested. With the Fermi level at the valence-band top, Au on Sc's site and a distant vacancy of Au together may cost less, so there this vacancy may turn into such a pair.", "The charges 0 and −2 are stable by 0.08 eV at most, which is within this method's error, so they may not all be stable. HSE06 often makes so wide a gap too narrow, by a few tenths of an eV or, in the widest, by over 2 eV, so levels may lie further from one edge or both than is given, and one just inside the true gap may be missed.", "Separate calculations, on this crystal or similar ones, suggest that, at a charge of +3, +2 or +1, the vacancy may have a lower structure than this search found, in which an atom of another element has left its own site for the empty one. So the values that this is estimated to change most aren't given, and others may be off by some tenths of an eV. The other values and notes are for the structures that were found, which may persist behind a barrier that wasn't calculated."], "on_the_method": {"known_error": "This sort of defect wasn't checked systematically, but donors' levels deeper than 0.1 eV were 0.3 eV from measured ones on average, and anion vacancies' 0.5 eV."}}, "run_times": {"this_property": ["Our DFT code, r²SCAN single point (10 atoms, 72 k-points): 9 s on 4 vCPUs (AMD EPYC).", "Our DFT code, HSE06 single point with band energies (10 atoms, 120 k-points, bands at 4 k-points): 76 s on 16 vCPUs (AMD EPYC).", "Our DFT code, r²SCAN single point with band energies (10 atoms, 140 k-points, bands at 4 k-points): 14 s on 4 vCPUs (AMD EPYC).", "Our DFT code, r²SCAN DFPT Γ-point phonons, permittivity and Born charges with their ground state (10 atoms, 180 k-points, further k-points of its own for the field's response): 63 s on 16 vCPUs (AMD EPYC).", "pydefect, finite-size charge corrections, 71 runs: 1 to 4 s each on 4 vCPUs (AMD EPYC), summing to 2.4 min.", "Its runs, timed or not, include those on the perfect crystal, and the semilocal search for the defect's structures."]}}